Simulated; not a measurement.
{"formula": "LaMo2SbO9", "space_group": "C2/c", "property": "band gap under pressure", "method": {"name": "r²SCAN, from cells of slightly less and more volume with the shape and atoms relaxed, at 0 K", "program": "dft", "known_error": "In our tests of r²SCAN on nine mostly stiff crystals without moments, the gap's dE/d ln V was on average 1.0 eV from the measured one and its dE/dP 7 meV per GPa, though a soft crystal's error per GPa can be many times that."}, "notes": ["The slopes leave out spin–orbit coupling, which can change them.", "The remaining notes are on the crystal's structure and ground state.", "In a wide-gap oxide of Ti, V, Nb, Ta, Mo or W, the gap in r²SCAN is typically 0 to 15% below the measured edge of absorption, by our tests."], "structure": {"cell": {"a": 13.22, "b": 14.628, "c": 11.025, "beta": 123.44}, "sites": [["La", "4e", 0, 0.1233, 0.25], ["La", "4e", 0, 0.676, 0.25], ["Mo", "8f", 0.1553, 0.1054, 0.0285], ["Mo", "8f", 0.2487, 0.1861, 0.6981], ["Sb", "8f", 0.1337, 0.4872, 0.5378], ["O", "8f", 0.0179, 0.4439, 0.5985], ["O", "8f", 0.0776, 0.0192, 0.9018], ["O", "8f", 0.0879, 0.2105, 0.9456], ["O", "8f", 0.1256, 0.2623, 0.2847], ["O", "8f", 0.1444, 0.0862, 0.1792], ["O", "8f", 0.1431, 0.1588, 0.5165], ["O", "8f", 0.1824, 0.2634, 0.7563], ["O", "8f", 0.1915, 0.4083, 0.9286], ["O", "8f", 0.202, 0.4189, 0.1944]], "relaxed_in": "r²SCAN", "starting_structure": "a calculated one from the Materials Project"}, "values": {"gap_slope_with_pressure_meV_per_GPa": -35.0, "gap_slope_with_log_volume_eV": 1.45, "least_direct_gap_slope_with_log_volume_eV": 1.37, "hydrostatic_bulk_modulus_GPa": 41.4}, "ground_state": {"method": "r²SCAN", "program": "dft", "energy_above_hull_meV_per_atom": 0, "band_gap_eV": 3.53, "band_gap_with_spin_orbit_eV": 3.52, "magnetic_order": "none"}, "notes_on_the_results": {"notes": ["With 2% less and more volume (steps of 0.02 in ln V), and the shape and atoms relaxed, the pressure changes by +0.86 and −0.80 GPa, which is a bulk modulus of 41.4 GPa. Each 1% of volume changes a by 0.18%, b by 0.44% and c by 0.29%, and the angles too.", "The r²SCAN gap changes by −28 meV when squeezed and by +30 meV when stretched, so dE/d ln V is 1.45 eV and dE/dP is −35.0 meV per GPa.", "The least direct gap changes by −27 meV when squeezed and by +28 meV when stretched, so its dE/d ln V is 1.37 eV and its dE/dP is −33.0 meV per GPa."]}, "run_times": {"this_property": ["r²SCAN relaxation in a fixed cell, 7 runs (52 atoms, 48 k-points): from 53 s (4 steps) to 3.7 min (8 steps) on 16 vCPUs (Intel Xeon), summing to 15 min.", "r²SCAN single point with band energies, 3 runs (52 atoms, 12 k-points, bands at 47 k-points): 29 to 68 s each on 16 vCPUs, summing to 2.4 min.", "Together these used 4.6 vCPU-hours."]}}